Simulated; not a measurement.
{"formula": "Rb2AgAlSb2", "space_group": "Ibam", "property": "Mössbauer parameters", "of": {"nucleus": "121Sb"}, "method": {"name": "r²SCAN+rVV10", "program": "dft", "known_error": "In our tests its isomer shifts missed 16 measured ones by 0.5 mm/s on average, and its quadrupole couplings missed 83 measured ones of various elements, three of them Sb's, by 10% in the median."}, "notes": ["The parameters are for atoms at rest. Velocities are for the γ ray of 37.13 keV. The coupling is eQVzz, for the ground level's tabulated quadrupole moment Q of −543 mb (Stone, IAEA, INDC(NDS)-0833, 2021).", "The isomer shift is against InSb, from the density at the nucleus by a straight line that is fitted to the measured shifts of 16 sites. In our tests that line put InSb itself at +0.47 mm/s, and not at zero. How well it ranks similar crystals hasn't been tested.", "Spin–orbit coupling is left out, which can move the gradients at and beside Sb. In our tests it moved some heavy elements' by next to nothing, and Bi's in Bi₂Se₃ by over half.", "Where the asymmetry is near 1, the signs and Vzz's axis say little."], "caution": "The crystal's structure or ground state is in some doubt; see the notes after the results.", "values": {"sites": {"Sb": {"isomer_shift_mm_per_s": 0.83, "quadrupole_coupling_mm_per_s": 1.62, "Vzz_1e21_V_per_m2": -3.69, "asymmetry": 0.96, "Vzz_axis": "at 84° to its shortest bond (to Al)"}}}, "structure": {"cell": {"a": 6.734, "b": 16.669, "c": 6.697}, "sites": [["Rb", "8j", 0.2245, 0.172, 0], ["Ag", "4a", 0, 0, 0.25], ["Al", "4b", 0.5, 0, 0.25], ["Sb", "8j", 0.2225, 0.4061, 0]], "relaxed_in": "r²SCAN+rVV10", "starting_structure": "a calculated one from the Alexandria database"}, "ground_state": {"method": "r²SCAN+rVV10", "program": "dft", "energy_above_hull_meV_per_atom": 5, "magnetic_order": "none"}, "notes_on_the_results": {"notes": ["By Löwdin's projections, Sb's valence shell holds 1.62 s and 4.20 p electrons, of which the p orbital along the axis of Vzz holds 1.53 electrons, and the two across it 1.33 each on average. These counts move charge from anions to cations, so they compare only between sites with like neighbours, and to about 0.03 electron. In our tests such counts followed large changes of a gradient, but not always those of about 10%. In a few test crystals an s electron was worth about −19 mm/s of shift, and a p electron +1.", "The remaining notes are on the crystal's structure and ground state.", "In r²SCAN+rVV10, a gap as narrow as this crystal's is often half the real one, or less."]}, "run_times": {"this_property": ["r²SCAN+rVV10 single point with electric field gradients (12 atoms, 120 k-points): 41 s on 4 vCPUs (Intel Xeon).", "r²SCAN+rVV10 single point (12 atoms, 120 k-points): 54 s on 4 vCPUs (Intel Xeon).", "Together these used 6.3 vCPU-minutes."]}}